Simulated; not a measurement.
{"formula": "K2Cu(SeO4)2", "space_group": "P-1", "property": "magnetic ordering temperature, exchange couplings and magnons", "method": {"name": "r²SCAN+U (U = 3 eV on Cu) fit to collinear orders' energies, with a classical Monte Carlo", "program": "The DFT code and UppASD 6.0.2", "known_error": "Our tests had too few crystals with such spins to give its error."}, "notes": ["These values belong to the calculated collinear order, which may well not be the real one, and another order would have others.", "The couplings are from the energies of collinear orders, with the relaxed crystal held. 14 runs were made, in cells of up to 26 atoms. The k-meshes have 24 to 36 points.", "They are fitted to E = −Σ J e·e over pairs of unit vectors, so a positive J favours parallel spins. There are 7 couplings, out to 9.3 Å, which take in those of longer bonds. The fit has no separate term for 2 bonds within that reach, the shortest at 9.29 Å, so their couplings are either missing or taken in by others. They have as many terms as there are energies, so nothing tests the fit.", "Without a U, this fit gave KCuF₃ five times its measured temperature, so with spins on Cu its temperatures may be far too high.", "The model leaves out anisotropy, which can hold a collinear order against a small gain.", "The Curie–Weiss temperature is much rougher than an ordering temperature, and can have the wrong sign where couplings compete.", "A coupling's neighbours are the number of such pairs that an atom of its first site has, on average.", "With the same couplings, quantum spins S would have mean-field and Curie–Weiss temperatures (S + 1)/S times as large as these classical ones.", "With a U the couplings and magnons may still be too strong. Classical spins order too low, which can hide that in the temperature.", "The remaining notes are on the crystal's structure and ground state.", "In our tests on ten oxides and oxychlorides of divalent Cu, the gap in r²SCAN with a U missed measured ones by 0.4 eV on average, and was from 1.0 too narrow to 0.4 too wide.", "r²SCAN+U can choose the wrong magnetic order, or give one to a crystal that really has none."], "caution": "Some of these results are doubtful; see the notes after them.", "structure": {"cell": {"a": 4.936, "b": 6.672, "c": 7.564, "alpha": 75, "beta": 86.37, "gamma": 74.54}, "sites": [["K", "2i", 0.2862, 0.312, 0.3167], ["Cu", "1a", 0, 0, 0], ["Se", "2i", 0.4032, 0.2545, 0.7959], ["O", "2i", 0.2349, 0.1936, 0.9944], ["O", "2i", 0.27, 0.5029, 0.6852], ["O", "2i", 0.2691, 0.7554, 0.1489], ["O", "2i", 0.389, 0.0862, 0.6771]], "relaxed_in": "r²SCAN+U (U = 3 eV on Cu)", "starting_structure": "a guess, made by putting other elements into another crystal's structure, and relaxing or resizing it with learned potentials"}, "values": {"curie_temperature_K": null, "mean_field_temperature_K": null, "curie_weiss_temperature_K": 0.45, "model_keeps_the_order": false, "magnon_bandwidth_meV": null, "mean_spins_with_what_they_induce_μB": {"Cu": 1.0}, "chief_couplings": [{"pair": "Cu–Cu", "distance_Å": 4.94, "neighbours": 2, "J_meV": 0.06}, {"pair": "Cu–Cu", "distance_Å": 6.67, "neighbours": 2, "J_meV": 0.0}, {"pair": "Cu–Cu", "distance_Å": 7.16, "neighbours": 2, "J_meV": 0.0}, {"pair": "Cu–Cu", "distance_Å": 7.56, "neighbours": 2, "J_meV": 0.0}, {"pair": "Cu–Cu", "distance_Å": 8.7, "neighbours": 2, "J_meV": 0.0}, {"pair": "Cu–Cu", "distance_Å": 8.77, "neighbours": 2, "J_meV": 0.0}, {"pair": "Cu–Cu", "distance_Å": 9.33, "neighbours": 2, "J_meV": 0.0}]}, "ground_state": {"method": "r²SCAN+U", "program": "dft", "energy_above_hull_meV_per_atom": 0, "magnetic_order": "ferromagnetic", "kind_of_order_is_decided_in_this_method": false}, "notes_on_the_results": {"notes": ["All of one atom's couplings add up to: Cu +0.12 meV.", "Cooled in UppASD, the model ends in a spiral or canted state, under 0.01 meV per spin below this order. That gain is 6.5% of the cooled state's energy. In that state the Cu–Cu pairs at 8.70 Å that are parallel in this order have a mean cosine of −1.00, and the Cu–Cu pairs at 8.77 Å that are parallel in this order have a mean cosine of −0.79.", "In a classical Monte Carlo (UppASD) the cooled state orders at 0.08 K, against 0.48 K in mean field. Since that state isn't the collinear order that was calculated, neither of its temperatures is given as a value. In one direction its order has next to no stiffness, since its layers or chains are hardly coupled or since couplings cancel, and a lone layer or chain of such spins never quite orders. So the Monte Carlo's figure is only an estimate: the temperature at which the order spreads across the finite sample that was simulated, or across one of its layers. Whether and where the real crystal orders would depend on its anisotropy and on quantum fluctuations, which are left out.", "The remaining notes are on the crystal's structure and ground state.", "The magnetic order is undecided, since the lowest states are too close to rank with confidence."]}, "run_times": {"this_property": ["r²SCAN+U single point, 14 runs (26 atoms, spin-polarised): from 13 s (24 k-points) to 39 s (36 k-points) on 16 vCPUs (Intel Xeon), summing to 4.9 min.", "UppASD, classical Heisenberg Monte Carlo temperature scan with the model's ground state (1 spin and 7 couplings per cell, supercells of some thousands of spins): 21 s on 16 vCPUs (Intel Xeon).", "Together these used 84 vCPU-minutes."]}}